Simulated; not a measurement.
{"material": "amorphous Sb₁₉S₄₃Se₃₈", "nominal_atomic_percent": {"S": 43.0, "Sb": 19.0, "Se": 38.0}, "how_its_cells_were_made": "A learned potential (a NEP) cooled 6 melts of about 100 atoms (starting temperature 1200 K) at 0.7 K/ps, under 0.3 GPa, and another, PET-MAD, annealed them. VASP, in r²SCAN+rVV10 without spin, then relaxed each glass's atoms and volume at 0 K. The melts were cooled under a load, which was chosen to bring six trial glasses near their measured densities. So fast a quench leaves more disorder than a real glass has, and the composition may really crystallise or unmix.", "cell": "Number 4 of 6. One cell's values scatter about the glass's.", "atoms_in_the_cell": {"S": 44, "Sb": 20, "Se": 39}, "structure": {"method": "A learned potential's quench, last relaxed in r²SCAN+rVV10 by our DFT code.", "cubic_cell_side_angstrom": 14.287, "positions_angstrom": {"S": [[10.51, 4.63, 9.48], [10.6, 5.17, 3.34], [13.44, 2.83, 4.52], [2.03, 1.75, 9.76], [2.71, 3.54, 13.15], [0.89, 0.44, 14.03], [8.35, 7.98, 3.59], [10.65, 7.31, 14.24], [5.21, 10.28, 3.08], [13.6, 3.77, 13.33], [13.52, 11.27, 1.34], [7.55, 10.92, 14.06], [6.87, 9.4, 12.86], [2.64, 12.78, 1.98], [3.82, 8.31, 0.02], [12.13, 2.44, 13.79], [0.51, 7.7, 0.81], [5.25, 6.34, 4.35], [0.39, 0.46, 9.62], [8.48, 12.84, 8.58], [3.47, 8.51, 10.63], [0.7, 4.02, 7.38], [3.22, 4.88, 9.99], [12.74, 9.83, 7.64], [13.71, 5.57, 6.85], [0.21, 11.98, 12.37], [0.32, 13.38, 3.97], [6.92, 1.29, 2.52], [2.22, 13.11, 7.44], [8.64, 0.34, 12.62], [11.54, 7.83, 10.92], [9.46, 10.56, 0.35], [6.78, 3.67, 9.46], [8.52, 1.17, 5.45], [13.52, 10.76, 11.02], [4.06, 3.9, 2.66], [4.69, 1.87, 5.55], [1.68, 9.67, 3.56], [12.02, 8.29, 2.91], [11.74, 11.4, 6.84], [12.44, 1.29, 5.41], [13.16, 1.2, 10.78], [11.07, 12.61, 3.35], [5.61, 13.0, 6.24]], "Sb": [[10.83, 5.87, 12.22], [12.95, 0.14, 13.07], [4.4, 14.09, 8.08], [3.31, 11.46, 4.13], [8.16, 5.65, 8.96], [2.22, 10.95, 8.58], [1.41, 10.19, 1.17], [6.8, 2.74, 4.53], [9.3, 1.7, 2.08], [6.99, 7.73, 5.65], [1.03, 2.65, 0.66], [10.52, 7.26, 4.6], [12.19, 6.17, 1.69], [5.96, 10.9, 7.5], [12.43, 9.16, 12.82], [2.72, 7.01, 8.79], [0.87, 4.04, 9.9], [7.68, 3.4, 11.73], [3.31, 6.75, 12.37], [13.17, 11.33, 3.79]], "Se": [[0.64, 6.99, 12.2], [0.39, 5.46, 3.61], [3.2, 1.95, 2.24], [9.8, 10.78, 3.67], [6.5, 12.08, 2.97], [6.31, 8.62, 9.86], [10.06, 2.82, 10.63], [3.75, 5.51, 5.74], [5.74, 6.9, 8.39], [8.78, 8.56, 9.37], [4.95, 12.0, 9.63], [8.16, 5.98, 11.92], [10.32, 12.55, 9.76], [0.5, 9.94, 6.78], [8.37, 5.57, 6.35], [9.52, 14.09, 0.27], [3.78, 11.5, 13.01], [0.24, 6.96, 9.82], [8.97, 3.7, 0.41], [11.98, 13.15, 8.18], [12.95, 2.68, 2.39], [1.8, 6.32, 1.99], [4.69, 2.67, 13.25], [7.58, 5.04, 1.77], [5.97, 7.83, 14.18], [0.47, 6.97, 5.55], [4.67, 3.66, 6.9], [5.06, 0.96, 11.49], [10.71, 11.12, 12.87], [6.53, 13.76, 12.53], [14.13, 14.23, 5.95], [4.26, 12.97, 0.5], [9.13, 1.86, 7.43], [8.01, 11.83, 4.77], [7.73, 0.61, 8.9], [9.17, 9.22, 7.26], [5.34, 4.83, 1.02], [2.22, 12.63, 11.62], [3.73, 9.64, 6.82]]}}, "density": {"method": "The volume that VASP's r²SCAN+rVV10 gave after the learned potential's quench.", "known_error": "It was about 4% under the measured density in 32 chalcogenide glasses and films.", "g_per_cm3": 3.94}, "thermal_conductivity": {"method": "Calculated by the harmonic theory of Allen and Feldman, in r²SCAN+rVV10 without spin, by our plane-wave PAW DFT code. That relaxed the cell's atoms again at its volume, to 0.003 eV/Å, and found its force constants by perturbation theory, at 300 eV and Γ. They were interpolated to 4×4×4 wavevectors. The long-ranged forces of the Born charges are left out in this cell, where the filled and empty levels at that k-point, which may be a defect's, lie within 0.5 eV, and the levels there are smeared by 0.05 eV. A mode's diffusivity sums its couplings to the others by the heat flux, and we gave that sum's delta function a Gaussian's standard deviation of 0.41 meV, which is four spacings of the lower half of the modes. The modes have Bose–Einstein statistics, and the structure is frozen at every temperature. Anharmonicity, the long free paths of sound waves, any electrons' heat and a film's interfaces are left out.", "known_error": "It usually reads low, and it failed its check on changes. For about 35 chalcogenide glasses and films at room temperature, it gave a median of about 0.75 of the measured value, and 0.6 to 1.15 for eight in ten. Most bulk selenides read about 0.7, as did Ge₂Sb₂Te₅, the best-measured film, while one laboratory's films and two Te-rich glasses mostly read high. It followed the changes among bulk Ge–Ga–Se glasses, but among like tellurides it did worse than assuming none. Other temperatures are unchecked, and many such glasses soften or crystallise below 600 K.", "at_300_k_w_per_m_k": 0.148, "along_x_y_and_z_at_300_k_w_per_m_k": [0.157, 0.131, 0.157], "by_temperature_w_per_m_k": {"100 K": 0.135, "150 K": 0.142, "200 K": 0.146, "250 K": 0.147, "300 K": 0.148, "400 K": 0.149, "500 K": 0.15, "600 K": 0.15}}, "run_times": ["r²SCAN+rVV10 relaxation, perturbation theory and Allen–Feldman sums in our DFT code (103 atoms): 727 s on 16 vCPUs (AMD EPYC)."]}